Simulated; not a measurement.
{"formula": "SnO2", "space_group": "P4_2/mnm", "property": "point defect", "of": {"defect": "Ge on Sn's site"}, "method": {"name": "HSE06 supercell at one k-point, with the atoms relaxed from where r²SCAN left them after a search in PBEsol, and corrected for its size, with r²SCAN's changes of energy in a larger supercell of 144 atoms", "program": "VASP 6.6.1, with our DFT code for the band gap and the permittivities, and pydefect 0.10.1 for the correction", "known_error": "This sort of defect wasn't checked systematically, but donors' levels deeper than 0.1 eV were 0.3 eV from measured ones on average, and anion vacancies' 0.5 eV; it binds localised holes less deeply than our study in r²SCAN, by up to 2 eV in the widest gaps; those tests had no larger supercell and no relaxation in the hybrid. This method failed a later check on impurities of many sorts, though it would have passed without the cases in Ge. It missed 11 of 52 measured levels, and we allowed at most a fifth. With each missed one put at a band edge, it was off by 17% of the gap on average, and a guess of mid-gap by 24%. That leaves out 54 more, which it hadn't settled or hadn't been run for. Of the 33 in hosts other than Ge it missed 2, and was off by 9%, against that guess's 24%."}, "notes": ["Charges from +2 to −2 were calculated, in a supercell of 72 atoms whose images lie 9.5 Å apart. There, at one mean-value k-point, away from Γ, VASP relaxed 19 defect structures with PBEsol, and then, with r²SCAN, the best at each charge that the defect held. A relaxation stops, often at its first step in the second functional, once it is predicted to gain under 4 meV more in the first or 8 meV in the second, and that gain is counted. One that runs out of steps may have up to 50 meV left. The size correction (after Kumagai and Oba) uses a static permittivity of 9.6 to 11.9 by axis.", "An electron that might trap itself beside it wasn't sought.", "The remaining notes are on the crystal's structure and ground state.", "The gap of an oxide of Zn, Cd, In or tetravalent Sn in r²SCAN is often half the real one."], "caution": "Some of these results are doubtful; see the notes after them.", "values": {"stable_charges": null, "transition_levels": null}, "structure": {"cell": {"a": 4.76, "c": 3.201}, "sites": [["Sn", "2a", 0, 0, 0], ["O", "4f", 0.3059, 0.3059, 0]], "relaxed_in": "r²SCAN", "starting_structure": "a measured one from the Crystallography Open Database"}, "ground_state": {"method": "r²SCAN", "program": "our DFT code", "energy_above_hull_meV_per_atom": 0, "magnetic_order": "none"}, "notes_on_the_results": {"notes": ["VASP then relaxed the perfect cell and three of the defect's structures in HSE06, on the same lattice. The perfect cell's atoms hardly moved. The valence-band top is the perfect cell's highest level, moved by r²SCAN's step from its k-point to the true top, and the gap of 2.8 eV is HSE06's by our DFT code. These values leave out spin–orbit coupling, which hardly changes the ground state's gap.", "With r²SCAN, VASP also relaxed the states that are stable or nearly so in a larger supercell, of 144 atoms whose images lie 13.5 Å apart, and corrected them likewise. That changed their energies by +0.03 eV at +1 and −0.02 eV at 0. HSE06 wasn't run in that cell, and its energies at those charges are given the same changes.", "Its levels in HSE06 aren't settled, since the study in r²SCAN, with self-interaction taken out, traps a hole on it, and the hybrid binds it less than that study does, and by under 0.6 eV if at all, starting from a structure from that study.", "Counting from the valence-band top, the study from r²SCAN's energies, in the same gap, has (+1/0) at 0.35 eV. That study's energy at a charge of +1 isn't plain r²SCAN's, whose self-interaction tends to spread a carrier. The trapped hole's energy is taken from its orbital, as calculated in the same structure without that carrier.", "These further numbers aren't settled. By HSE06's own states, at +2, +1 and 0, (+2/+1) lies 0.07 eV above the valence-band top, and (+1/0) lies 0.09 eV above the valence-band top.", "This defect has settled charges or levels only in r²SCAN, so no other functional confirms them. The defect wasn't calculated in DD-RSH-CAM.", "Across a series of dopants on Sn's site in this crystal, r²SCAN, HSE06 and DD-RSH-CAM only partly agree on the trend of the levels that all three give as values. Among 12 dopants, 15 pairs of those levels have the same charges and lie at least 5% of the gap apart in some functional, and all three put 10 of these pairs in the same order. That leaves out any level that one of them doesn't settle, on which they may agree less. On whether a dopant can turn positive, negative, both or neither anywhere in the gap, they agree for 8 of the 12 whose stable charges all three give."]}, "run_times": {"this_property": ["Our DFT code, r²SCAN single point (6 atoms, 175 k-points): 2 s on 4 vCPUs (AMD EPYC).", "Our DFT code, HSE06 single point (6 atoms, 175 k-points): 9 s on 16 vCPUs (AMD EPYC).", "Our DFT code, r²SCAN single point with band energies (6 atoms, 250 k-points, bands at 4 k-points): 5 s on 4 vCPUs (AMD EPYC).", "Our DFT code, r²SCAN DFPT Γ-point phonons, permittivity and Born charges with their ground state (6 atoms, 192 k-points, further k-points of its own for the field's response): 4 s on one H100 GPU.", "pydefect, finite-size charge corrections, 23 runs: 2 to 5 s each on 4 vCPUs (AMD EPYC), summing to 52 s.", "Its runs, timed or not, include those on the perfect crystal, and the semilocal search for the defect's structures."]}}